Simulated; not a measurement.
{"formula": "PuGa", "space_group": "Immm", "property": "orbital make-up of the electronic states", "method": {"name": "r²SCAN, with Löwdin's projections of the states", "program": "our DFT code", "known_error": "In our tests on 61 crystals, our DFT code and VASP agreed within 0.05 eV on a centre and 1 point on a share nine times in ten, but another choice of orbitals often changes a share by 10 to 60% of itself, and typically moves a centre by 0.1 eV, or by 0.3 for an early metal's d and 0.7 for a metal's p."}, "notes": ["Our DFT code projects the states on free atoms' orbitals, made orthogonal by Löwdin's method, and our own script averages over energy, so counts and shares are approximate.", "A shell's centre is the mean energy of the middle 80% of its filled states, over all its element's atoms, and its marks are the means around their 10% and 90% points. Its count includes its share of the bonds, so a formally empty shell has one too.", "Energies are from the Fermi level, and states are counted down to −12 eV, or −17 for Pu 6d, Ga 4s and Ga 4p. A shell may have gaps between its marks, so its centre is a mean and needn't be a level. Weight in a distant band can pull a mark far out, and the centre too.", "In reality the 5f states of Pu are much changed by spin–orbit coupling and by correlation, which are left out, so their figures are only a rough guide.", "Densities of states are of both spins, and are converged to about 5%, except beside narrow peaks and in dips. Those at the Fermi level are averaged over about 0.1 eV, so beside a steep edge they take in its tail.", "The rest of the states lies in shells that aren't named, such as most elements' outer s, or in no orbital, as between the atoms. Most metals' empty p shells aren't projected on, so their neighbours' counts and shares take in part of that weight.", "The d shell of Pu is wide enough to take in part of the neighbours' states, so its weight in the filled states and at the Fermi level can be too high.", "The remaining notes are on the crystal's structure and ground state.", "A partly filled 5f shell has several states in r²SCAN, and a calculation can end in one that is up to 0.1 eV per atom above the lowest, with another gap and another ranking of the magnetic orders. In our tests, r²SCAN's volumes for metals with moments on plutonium ran from 6% too small to 10% too large. An order of the 5f electrons can distort a crystal far more here than it really does: in our tests it strained a cubic one by 3.5%.", "The ground state's moments on plutonium are the spins alone, without the orbital moments that spin–orbit coupling brings. The real moments on plutonium, and their order, may be quite different, and in many such metals they vanish.", "DFT can miss strong correlation in the 5f bands of plutonium, so the real states at the Fermi level may be quite different.", "r²SCAN can give a metal moments that are too large, or that the real one lacks, and can choose the wrong order."], "caution": "The crystal's structure or ground state is in some doubt; see the notes after the results.", "values": {"filled_shells": {"Pu 6d": {"electrons_per_atom": 2.3, "centre_eV": -2.42, "lower_mark_eV": -6.5, "upper_mark_eV": -0.4}, "Pu 5f": {"electrons_per_atom": 5.4, "centre_eV": -1.08, "lower_mark_eV": -1.8, "upper_mark_eV": -0.3}, "Ga 4s": {"electrons_per_atom": 0.9, "centre_eV": -6.22, "lower_mark_eV": -8.3, "upper_mark_eV": -3.2}, "Ga 4p": {"electrons_per_atom": 1.8, "centre_eV": -2.09, "lower_mark_eV": -5.8, "upper_mark_eV": -0.5}}, "states_at_the_fermi_level_per_eV_per_atom": 1.24, "mean_states_per_eV_per_atom_in_ranges_from_the_fermi_level": {"−1.5 to 0 eV": 2.0, "−0.3 to 0 eV": 1.32, "0 to 0.3 eV": 1.43, "0 to 1.5 eV": 1.07}, "shares_at_the_fermi_level_percent": {"Pu 5f": 75, "Pu 6d": 13, "Ga 4p": 10, "Ga 4s": 1, "the rest": 2}, "states_at_the_fermi_level_per_eV_per_atom_of_its_element": {"Pu 6d": 0.33, "Pu 5f": 1.85, "Ga 4s": 0.019, "Ga 4p": 0.24}}, "structure": {"cell": {"a": 6.341, "b": 6.755, "c": 8.311}, "sites": [["Pu", "4i", 0, 0, 0.1943], ["Pu", "4j", 0.5, 0, 0.2373], ["Ga", "8n", 0.2892, 0.3049, 0]], "relaxed_in": "r²SCAN", "starting_structure": "a measured one from the Crystallography Open Database"}, "ground_state": {"method": "r²SCAN", "program": "our DFT code", "energy_above_hull_meV_per_atom": 0, "magnetic_order": "ferromagnetic", "kind_of_order_is_decided_in_this_method": false}, "notes_on_the_results": {"notes": ["Within 1.5 eV of the Fermi level the density of states, per eV and atom and averaged over about 0.1 eV, is highest (3.17) at −1.20 eV. It stays above half of that from −1.78 to −0.63 eV, which reaches beyond those 1.5 eV. Within 1.5 eV of the Fermi level it is lowest (0.62) at the upper end of that range.", "The remaining notes are on the crystal's structure and ground state.", "The crystal's relaxation began in space group I4/mmm with 8 atoms in the primitive cell, and didn't keep that symmetry.", "The magnetic order is undecided, since the lowest states are too close to rank with confidence."]}, "run_times": {"this_property": ["Our DFT code, r²SCAN single point with density of states (16 atoms, 180 k-points, 880-point k-mesh for the density of states, spin-polarised): 4.1 min on 16 vCPUs (AMD EPYC)."]}}